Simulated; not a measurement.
{"formula": "AgTeI3", "space_group": "P1", "property": "orbital make-up of the electronic states", "method": {"name": "r²SCAN+rVV10, with Löwdin's projections of the states", "program": "our DFT code", "known_error": "In our tests on 61 crystals, our DFT code and VASP agreed within 0.05 eV on a centre and 1 point on a share nine times in ten, but another choice of orbitals often changes a share by 10 to 60% of itself, and typically moves a centre by 0.1 eV, or by 0.3 for an early metal's d and 0.7 for a metal's p."}, "notes": ["Our DFT code projects the states on free atoms' orbitals, made orthogonal by Löwdin's method, and our own script averages over energy, so counts and shares are approximate.", "A shell's centre is the mean energy of the middle 80% of its filled states, over all its element's atoms, and its marks are the means around their 10% and 90% points. Its count includes its share of the bonds, so a formally empty shell has one too.", "Energies are from the valence-band top, and states are counted down to −12 eV, or −17 for Te 5s, Te 5p and I 5p. A shell may have gaps between its marks, so its centre is a mean and needn't be a level. Weight in a distant band can pull a mark far out, and the centre too.", "The shares of the highest filled and the lowest empty state are means over any states that are degenerate with them. Those within 0.3 eV can differ, since a flatter band nearby can outweigh that state.", "The rest of the states lies in shells that aren't named, such as most elements' outer s, or in no orbital, as between the atoms. Most metals' empty p shells aren't projected on, so their neighbours' counts and shares take in part of that weight.", "These states are calculated without spin–orbit coupling, which would split I 5p and Te 5p.", "The remaining notes are on the crystal's structure and ground state.", "r²SCAN+rVV10 puts Cu's and Ag's filled d levels too high, so such a compound's gap is typically 1 to 2 eV too narrow, and can close."], "caution": "The crystal's structure or ground state is in some doubt; see the notes after the results.", "values": {"filled_shells": {"Ag 4d": {"electrons_per_atom": 9.9, "centre_eV": -3.01, "lower_mark_eV": -3.9, "upper_mark_eV": -1.4}, "Te 5s": {"electrons_per_atom": 1.9, "centre_eV": -11.33, "lower_mark_eV": -14.0, "upper_mark_eV": -6.2}, "Te 5p": {"electrons_per_atom": 3.7, "centre_eV": -3.26, "lower_mark_eV": null, "upper_mark_eV": -0.5}, "I 5p": {"electrons_per_atom": 5.2, "centre_eV": -2.15, "lower_mark_eV": -4.4, "upper_mark_eV": -0.6}}, "shares_within_0.3_eV_of_the_valence_band_top_percent": {"I 5p": 64, "Te 5p": 18, "Ag 4d": 15, "the rest": 2}, "shares_within_0.3_eV_of_the_conduction_band_bottom_percent": {"I 5p": 46, "Te 5p": 45, "Te 5s": 3, "Ag 4d": 1, "the rest": 6}, "shares_of_the_highest_filled_state_percent": {"I 5p": 57, "Te 5p": 30, "Ag 4d": 10, "Te 5s": 1, "the rest": 3}, "shares_of_the_lowest_empty_state_percent": {"I 5p": 46, "Te 5p": 44, "Te 5s": 4, "the rest": 6}}, "structure": {"cell": {"a": 4.454, "b": 8.627, "c": 10.272, "alpha": 99.58, "beta": 97.64, "gamma": 93.19}, "sites": [["Ag", "1a", 0, 0, 0], ["Ag", "1a", 0.2583, 0.8609, 0.7553], ["Te", "1a", 0.4257, 0.456, 0.3747], ["Te", "1a", 1.1027, 0.274, 0.5246], ["I", "1a", 0.2021, 0.3278, 0.0964], ["I", "1a", 0.5571, 0.5839, 0.6748], ["I", "1a", 0.4805, 0.8006, 0.0228], ["I", "1a", 0.7867, 0.0558, 0.3157], ["I", "1a", 0.8077, 0.0704, 0.7303], ["I", "1a", 1.1096, 0.7242, 0.3574]], "relaxed_in": "r²SCAN+rVV10", "starting_structure": "a calculated one from the Alexandria database"}, "ground_state": {"method": "r²SCAN+rVV10", "program": "our DFT code", "energy_above_hull_meV_per_atom": 57, "magnetic_order": "none"}, "notes_on_the_results": {"notes": ["Part of Te 5p lies far down, among the s bands, which pull its lower mark down to −7.3 eV, so that isn't given as a value.", "The remaining notes are on the crystal's structure and ground state.", "The crystal's relaxation moved far from the starting structure."]}, "run_times": {"this_property": ["Our DFT code, r²SCAN+rVV10 single point with density of states (10 atoms, 84 k-points, 546-point k-mesh for the density of states): 81 s on 16 vCPUs (AMD EPYC)."]}}